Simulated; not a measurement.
{"material": "amorphous SiO₂/largely crystalline HfO₂ with an oxide layer of 75% Ti and 25% Sr", "family": "dipole layers between amorphous silica and largely crystalline hafnia", "design": {"dopant": "Ti", "codopant": "Sr", "share": 25}, "added_cations_1e14_per_cm2": {"Sr": 1.81, "Ti": 5.44}, "method": "Learned potentials made this structure. NEP89 quenched the two films, and PET-MAD relaxed them, and then, with every mass set to 25 u, melted the middle of the stack at 5000 K, held it at 3200 K for 4.5 ps, cooled it to 1400 K in 9 ps and then to 100 K, and relaxed it. r²SCAN at 500 eV (PAW, Γ point, dipole correction) then relaxed it for up to 12 steps, towards 0.12 eV/Å. Atoms tagged 0 stayed where the potentials put them, and those tagged 2 moved as one body. The undoped stacks' and crystalline oxides' values were calculated beforehand in the DFT code, with the same PAW files. A threshold shift is the vacuum step of a blank, which is the same stack with a layer of HfO₂, less this stack's.", "check_against_measurements": "This method missed its check: for six elements, differences between mean shifts were 0.32 V off, where 0.25 was allowed and predicting no change gives 0.44. That supports a large change's direction, and not its size. The other quantities are unchecked. Measured with Sr alone, in other stacks: the most negative of five caps of unknown dose (Kirsch et al., Applied Physics Letters, 2008), whose shifts were 0.25 to 0.6 V in size (Sivasubramani et al., VLSI Symposium 2007). Measured with Ti alone, in other stacks: about +0.25 V for 1 nm of its oxide (Maeng et al., Applied Physics Letters 96, 082905, 2010).", "limits": "There is no silicon channel, gate metal or fixed charge, and the layer was put at the interface by hand. The potentials have no explicit long-range electrostatics. PET-MAD's energies favour large dipoles more than r²SCAN's do, so it probably exaggerates differences between layers. The slab's free faces can set its gap. The melt's height is fixed by an assumed volume for each oxide, which the added thickness mostly repeats.", "note": "This is one small glass. Its step scatters from glass to glass by 0.6 to 1.2 V, depending on the layer, so only the mean of many is a prediction. A state's shares are as the DFT code divides it among the atoms, and another division would give other shares.", "zero_of_the_shifts": "The blank only adds HfO₂ to HfO₂, which should shift nothing, yet its vacuum step lies 0.26 ± 0.05 V from that of the stack with no layer, for an unknown cause. So the zero of these shifts is unsure by about that much, and those from the blank were mostly more negative than the measured ones.", "threshold_shift_of_all_cells_V": {"mean": -0.443, "standard_error": 0.079, "cells": 128, "mean_from_the_stack_with_no_layer": -0.178}, "r2SCAN": {"vacuum_step_hafnia_less_silica_eV": -0.675, "slab_gap_eV": 2.579, "highest_filled_state_shares": {"O": 0.94, "Si": 0.0, "Hf": 0.06, "Ti": 0.0, "Sr": 0.0}, "lowest_empty_state_shares": {"O": 0.21, "Si": 0.01, "Hf": 0.01, "Ti": 0.76, "Sr": 0.0}, "threshold_shift_V": -0.74, "largest_force_left_eV_per_angstrom": 0.085, "dopants": {"Sr": {"effective_coordination_number": 6.09, "oxygen_bond_angstrom": 2.587, "share_of_its_oxygens_on_Si": 0.08, "share_of_its_oxygens_on_Hf": 0.92}, "Ti": {"effective_coordination_number": 4.3, "oxygen_bond_angstrom": 1.859, "share_of_its_oxygens_on_Si": 0.28, "share_of_its_oxygens_on_Hf": 0.76}}, "Si_O_Si_bridges": 44, "oxygens_on_one_Si": 8, "O_O_bonds": 0}, "structure_from_the_learned_potentials": {"cell_angstrom": [10.5, 10.5, 29.0], "elements": "O O O O O Si Si O Si Si Si O Si Si O O O Si O Si Si O O Si Si Si O O O O O Si O O O O O O O O Si O O O Si O O O O O O O O Si O O O Si Si O Si Si Si O Si O Si O O O O O Hf O O O Hf O Hf O O O O O O O Hf O O O Hf Hf O O O O Hf O O O O O O Hf Hf O Hf O Hf O O Hf O O Hf Hf O O Hf O Hf O Hf O Hf O Hf O O Hf O Hf O O Hf O O O O O O O Hf Hf O Ti O Ti Sr Ti Ti Ti Sr O O O O O O O O Ti O O O O", "tags": "1010110000001111001011010011000100110011101000010101110010110100101101102112222212121122122122212121111111122221112221122112111222121212212112111111111111111111111111", "positions_angstrom": [[9.602, 7.743, 10.723], [6.463, 9.793, 5.249], [8.294, 10.347, 14.859], [7.145, 3.904, 5.63], [7.06, 3.785, 11.432], [9.314, 0.817, 8.99], [5.062, 9.721, 6.087], [4.737, 3.018, 6.173], [2.286, 0.317, 6.166], [1.471, 7.931, 7.435], [6.609, 5.971, 8.522], [3.157, 4.156, 7.903], [3.777, 6.145, 11.33], [8.711, 7.634, 12.09], [1.171, 8.079, 9.03], [4.809, 7.391, 11.039], [5.326, 6.929, 8.147], [5.747, 4.28, 6.364], [2.867, 6.671, 12.558], [3.699, 2.698, 7.362], [0.268, 8.743, 10.191], [9.17, 2.142, 13.475], [3.79, 0.089, 5.53], [5.569, 3.48, 11.956], [8.681, 3.822, 6.197], [6.807, 9.943, 8.516], [9.964, 10.061, 9.732], [2.883, 0.573, 10.348], [4.597, 8.189, 5.977], [6.177, 4.528, 7.915], [0.676, 4.201, 8.541], [3.675, 1.936, 10.003], [8.748, 3.639, 7.817], [8.982, 10.395, 5.31], [8.362, 6.039, 12.266], [6.914, 5.947, 10.086], [1.889, 9.407, 6.878], [8.011, 6.479, 7.801], [9.76, 2.186, 9.714], [7.676, 0.736, 9.006], [2.209, 4.377, 9.193], [4.516, 2.015, 8.581], [5.967, 7.893, 19.064], [9.978, 0.842, 7.526], [9.97, 1.032, 5.91], [5.452, 10.163, 7.626], [8.366, 7.775, 5.487], [2.521, 3.073, 10.116], [2.732, 6.909, 7.183], [1.313, 9.216, 11.351], [0.962, 0.732, 5.302], [6.113, 0.26, 14.054], [4.724, 2.21, 11.257], [1.926, 0.187, 11.626], [9.45, 2.54, 5.55], [2.49, 1.681, 7.04], [7.225, 8.362, 12.124], [7.912, 9.303, 5.828], [5.83, 8.678, 11.247], [6.425, 9.037, 9.776], [9.066, 6.73, 6.541], [7.922, 5.095, 11.031], [4.341, 6.862, 6.838], [4.889, 5.607, 5.933], [0.188, 1.624, 13.381], [9.337, 5.275, 5.86], [9.741, 3.666, 9.08], [5.118, 9.981, 11.878], [0.046, 7.358, 6.872], [2.783, 5.645, 10.085], [9.242, 4.66, 10.239], [7.828, 9.237, 7.461], [9.53, 9.356, 22.211], [2.553, 9.009, 15.138], [5.114, 7.934, 13.984], [0.142, 0.606, 21.932], [6.861, 7.606, 23.302], [5.71, 2.356, 23.742], [4.27, 2.354, 22.222], [2.902, 9.347, 23.684], [4.188, 2.28, 20.032], [0.458, 5.856, 23.747], [3.728, 7.687, 17.745], [5.71, 5.859, 23.742], [0.64, 6.204, 16.308], [4.277, 4.254, 17.841], [6.862, 4.106, 23.307], [2.9, 5.851, 23.695], [4.054, 9.534, 20.062], [0.143, 4.104, 21.935], [9.527, 2.356, 22.214], [10.164, 9.231, 18.384], [2.865, 0.604, 21.736], [5.39, 4.104, 21.926], [2.901, 2.346, 23.7], [0.216, 9.055, 16.366], [9.528, 5.856, 22.21], [6.849, 5.553, 19.32], [0.458, 2.353, 23.751], [3.064, 6.44, 15.365], [3.946, 1.426, 14.858], [9.178, 0.562, 18.042], [8.674, 7.69, 17.97], [5.002, 6.145, 18.315], [0.023, 5.778, 18.172], [6.267, 0.027, 18.84], [6.539, 8.96, 14.926], [5.392, 7.602, 21.916], [4.273, 5.852, 22.221], [2.868, 7.592, 21.736], [8.149, 2.36, 23.679], [7.721, 7.366, 19.744], [7.075, 2.576, 19.004], [0.338, 0.162, 14.202], [1.61, 7.601, 23.321], [1.608, 4.101, 23.327], [8.118, 4.106, 21.722], [9.356, 5.911, 20.004], [0.253, 1.904, 18.38], [8.118, 0.61, 21.722], [6.859, 0.607, 23.305], [0.924, 7.658, 18.508], [2.924, 0.663, 19.63], [8.149, 9.357, 23.672], [8.284, 4.04, 19.449], [3.689, 0.247, 17.789], [7.873, 0.791, 19.61], [2.865, 4.094, 21.743], [0.459, 9.354, 23.749], [4.275, 9.352, 22.213], [1.796, 4.969, 18.396], [1.61, 0.602, 23.323], [6.15, 6.408, 16.588], [0.146, 7.607, 21.927], [1.978, 7.688, 16.694], [5.71, 9.356, 23.735], [8.15, 5.86, 23.674], [1.737, 2.431, 19.572], [8.12, 7.604, 21.72], [8.916, 9.284, 20.028], [10.04, 3.743, 18.347], [5.388, 0.606, 21.92], [3.113, 4.018, 19.564], [2.172, 0.663, 15.201], [1.35, 2.418, 14.179], [4.908, 9.354, 18.316], [1.062, 10.48, 19.054], [9.679, 9.222, 14.785], [5.428, 2.039, 17.312], [3.384, 7.61, 14.079], [4.701, 0.912, 13.14], [7.878, 6.608, 16.609], [2.097, 4.184, 15.902], [4.122, 5.708, 20.091], [7.336, 2.366, 15.768], [5.759, 9.366, 16.577], [2.854, 0.238, 12.971], [9.347, 2.252, 20.146], [0.718, 1.253, 11.878], [8.236, 7.817, 15.235], [8.624, 5.165, 17.263], [7.527, 1.66, 14.289], [4.652, 4.808, 11.822], [5.844, 2.63, 13.322], [9.675, 8.286, 13.205], [1.415, 1.737, 16.733]]}, "structure_after_r2SCAN": {"cell_angstrom": [10.5, 10.5, 29.0], "elements": "O O O O O Si Si O Si Si Si O Si Si O O O Si O Si Si O O Si Si Si O O O O O Si O O O O O O O O Si O O O Si O O O O O O O O Si O O O Si Si O Si Si Si O Si O Si O O O O O Hf O O O Hf O Hf O O O O O O O Hf O O O Hf Hf O O O O Hf O O O O O O Hf Hf O Hf O Hf O O Hf O O Hf Hf O O Hf O Hf O Hf O Hf O Hf O O Hf O Hf O O Hf O O O O O O O Hf Hf O Ti O Ti Sr Ti Ti Ti Sr O O O O O O O O Ti O O O O", "tags": "1010110000001111001011010011000100110011101000010101110010110100101101102112222212121122122122212121111111122221112221122112111222121212212112111111111111111111111111", "positions_angstrom": [[9.59, 7.672, 10.716], [6.463, 9.793, 5.249], [8.271, 10.022, 15.019], [7.145, 3.904, 5.63], [7.031, 3.67, 11.488], [9.321, 0.79, 8.996], [5.062, 9.721, 6.087], [4.737, 3.018, 6.173], [2.286, 0.317, 6.166], [1.471, 7.931, 7.435], [6.609, 5.971, 8.522], [3.157, 4.156, 7.903], [3.81, 6.059, 11.335], [8.697, 7.5, 12.072], [1.157, 8.057, 9.019], [4.838, 7.31, 11.032], [5.326, 6.929, 8.147], [5.747, 4.28, 6.364], [2.856, 6.551, 12.53], [3.699, 2.698, 7.362], [0.243, 8.688, 10.188], [9.153, 1.807, 13.639], [3.79, 0.089, 5.53], [5.534, 3.345, 12.002], [8.681, 3.822, 6.197], [6.807, 9.943, 8.516], [9.938, 10.009, 9.724], [2.85, 0.531, 10.367], [4.597, 8.189, 5.977], [6.177, 4.528, 7.915], [0.676, 4.201, 8.541], [3.655, 1.89, 10.0], [8.748, 3.639, 7.817], [8.982, 10.395, 5.31], [8.318, 5.924, 12.263], [6.895, 5.858, 10.084], [1.889, 9.407, 6.878], [8.011, 6.479, 7.801], [9.796, 2.154, 9.708], [7.68, 0.735, 8.998], [2.211, 4.348, 9.195], [4.516, 2.015, 8.581], [6.0, 7.057, 19.114], [9.978, 0.842, 7.526], [9.97, 1.032, 5.91], [5.452, 10.163, 7.626], [8.366, 7.775, 5.487], [2.498, 3.025, 10.093], [2.732, 6.909, 7.183], [1.301, 9.121, 11.337], [0.962, 0.732, 5.302], [6.077, 0.034, 14.196], [4.717, 2.138, 11.218], [1.933, 0.072, 11.655], [9.45, 2.54, 5.55], [2.49, 1.681, 7.04], [7.251, 8.278, 12.082], [7.912, 9.303, 5.828], [5.844, 8.607, 11.247], [6.411, 9.031, 9.772], [9.066, 6.73, 6.541], [7.871, 4.978, 11.04], [4.341, 6.862, 6.838], [4.889, 5.607, 5.933], [0.171, 1.298, 13.534], [9.337, 5.275, 5.86], [9.749, 3.637, 9.078], [5.152, 9.9, 11.922], [0.046, 7.358, 6.872], [2.827, 5.595, 10.071], [9.204, 4.587, 10.247], [7.828, 9.237, 7.461], [9.496, 8.491, 22.286], [2.555, 8.58, 15.213], [5.182, 7.684, 13.914], [0.109, -0.259, 22.006], [6.828, 6.741, 23.376], [5.676, 1.491, 23.816], [4.237, 1.489, 22.296], [2.868, 8.482, 23.758], [4.087, 1.461, 20.061], [0.424, 4.991, 23.822], [3.752, 6.883, 17.832], [5.677, 4.994, 23.816], [1.047, 5.475, 16.352], [4.167, 3.475, 17.876], [6.828, 3.242, 23.382], [2.867, 4.986, 23.77], [3.994, 8.697, 20.135], [0.11, 3.239, 22.009], [9.493, 1.491, 22.288], [10.121, 8.479, 18.394], [2.831, -0.261, 21.811], [5.356, 3.239, 22.0], [2.868, 1.482, 23.775], [0.169, 8.409, 16.366], [9.495, 4.991, 22.284], [6.878, 4.696, 19.268], [0.424, 1.488, 23.826], [3.267, 6.035, 15.299], [3.912, 1.084, 15.012], [9.126, -0.175, 18.1], [8.702, 6.816, 17.988], [5.044, 5.314, 18.364], [-0.053, 5.0, 17.989], [6.233, -0.808, 18.972], [6.512, 8.679, 14.981], [5.358, 6.737, 21.99], [4.239, 4.987, 22.295], [2.834, 6.727, 21.81], [8.115, 1.495, 23.754], [7.774, 6.526, 19.777], [6.98, 1.721, 19.216], [0.304, -0.215, 14.28], [1.576, 6.736, 23.395], [1.575, 3.236, 23.402], [8.084, 3.241, 21.797], [9.33, 5.061, 20.041], [0.157, 1.276, 18.446], [8.084, -0.255, 21.796], [6.825, -0.258, 23.379], [0.875, 6.896, 18.463], [2.814, -0.158, 19.712], [8.115, 8.492, 23.746], [8.191, 3.186, 19.672], [3.624, -0.586, 17.903], [7.85, -0.045, 19.693], [2.832, 3.229, 21.818], [0.425, 8.489, 23.823], [4.241, 8.487, 22.288], [1.546, 3.936, 18.459], [1.577, -0.263, 23.397], [6.192, 5.469, 16.65], [0.112, 6.742, 22.001], [2.065, 7.096, 16.74], [5.676, 8.491, 23.809], [8.116, 4.995, 23.748], [1.615, 1.603, 19.723], [8.086, 6.739, 21.794], [8.893, 8.429, 20.061], [9.592, 3.016, 18.235], [5.354, -0.259, 21.994], [3.012, 3.201, 19.617], [2.157, 0.189, 15.272], [1.347, 2.022, 14.364], [4.87, 8.536, 18.46], [0.98, 9.726, 19.064], [9.634, 8.839, 14.875], [5.365, 1.225, 17.478], [3.454, 7.302, 14.112], [4.69, 0.728, 13.256], [7.87, 6.01, 16.449], [2.507, 3.608, 15.908], [4.107, 4.839, 20.138], [7.243, 1.977, 15.968], [5.692, 8.745, 16.642], [2.863, 0.036, 12.998], [9.344, 1.43, 20.219], [0.697, 1.081, 11.995], [8.123, 7.468, 15.272], [9.039, 4.748, 16.447], [7.535, 1.322, 14.485], [4.65, 4.707, 11.865], [5.73, 2.454, 13.368], [9.655, 8.024, 13.25], [1.401, 1.077, 16.862]]}, "run_times": ["melt and quench of 2 cells with the learned potential PET-MAD, 64 runs (166 atoms): 2,059 to 6,243 s each on 4 vCPUs (AMD EPYC, Intel Xeon).", "r²SCAN relaxation, 128 runs (166 atoms): 95 to 902 s each on 16 vCPUs (AMD EPYC, Intel Xeon).", "HSE06 single point, 4 runs (166 atoms): 474 to 616 s each on 16 vCPUs (AMD EPYC)."]}